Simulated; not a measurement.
{"formula": "Ti3Zn2Sn", "space_group": "Cmmm", "property": "magnetic ground state among collinear orders", "method": {"name": "r²SCAN", "program": "dft", "known_error": "On metals with no moment on V to Ni or in an f shell in our tests, it told rightly whether a magnet has a net moment or is an antiferromagnet in 4 of 7, gave moments to 7 of 18 that have no magnetic order, and made weak magnets' moments several times too large. Its competing phases and elements may have used any of our builds. Put on one zero, their energies agreed within 0.13 meV per atom in nine of ten, but about one magnetic run in fifty ended in another state."}, "notes": ["The moments are spins alone, and a site's is that within a sphere whose radius is about 0.4 of its atom's shortest bond.", "A label such as Ti1 counts that element's sites, in the structure's order.", "The values with spin–orbit coupling rest on a further run, with no atom moved and the spins started along c. All the others leave it out.", "r²SCAN can give a metal moments that are too large, or that the real one lacks, and can choose the wrong order."], "caution": "Some of these results are doubtful; see the notes after them.", "structure": {"cell": {"a": 4.018, "b": 12.047, "c": 4.154}, "sites": [["Ti", "2a", 0, 0, 0], ["Ti", "4i", 0, 0.3281, 0], ["Zn", "4j", 0, 0.1744, 0.5], ["Sn", "2c", 0.5, 0, 0.5]], "relaxed_in": "r²SCAN", "starting_structure": "a calculated one from the Alexandria database"}, "values": {"magnetic_order": "antiferromagnetic", "kind_of_order_is_decided_in_this_method": true, "net_moment_μB_per_formula_unit": 0.0, "site_moments_μB": {"Ti1": [1.02, -1.02], "Ti2": [0.93, -0.93]}, "with_spin_orbit": {"sizes_of_spin_moments_μB": {"Ti": 0.96}}, "without_it_on_the_same_k_points": {"sizes_of_spin_moments_μB": {"Ti": 0.96}}, "list_of_orders": [{"order": "the ground state's order (spins opposed in none of the Ti2–Ti2 pairs at 2.76 Å, none of the Ti1–Ti2 pairs at 2.87 Å, none at 3.95 Å and all of the Ti1–Ti1 pairs at 4.16 Å)", "energy_meV_per_magnetic_atom": -27}, {"order": "spins opposed in none of the Ti2–Ti2 pairs at 2.76 Å, all of the Ti1–Ti2 pairs at 2.87 Å, all at 3.95 Å and all of the Ti1–Ti1 pairs at 4.16 Å (0.5 to 0.7 μB on Ti)", "energy_meV_per_magnetic_atom": -7.4}, {"order": "spins opposed in half of the Ti2–Ti2 pairs at 2.76 Å, half of the Ti1–Ti2 pairs at 2.87 Å, none at 3.95 Å and all of the Ti1–Ti1 pairs at 4.16 Å (0.6 to 0.9 μB on Ti)", "energy_meV_per_magnetic_atom": -4.2}, {"order": "parallel spins", "energy_meV_per_magnetic_atom": 0}, {"order": "spins opposed in all of the Ti2–Ti2 pairs at 2.76 Å, none of the Ti1–Ti2 pairs at 2.87 Å, all at 3.95 Å and all of the Ti1–Ti1 pairs at 4.16 Å (0.6 to 1.0 μB on Ti)", "energy_meV_per_magnetic_atom": 4.2}]}, "ground_state": {"method": "r²SCAN", "program": "dft", "energy_above_hull_meV_per_atom": 40}, "notes_on_the_results": {"notes": ["By their coarse meshes of k-points, the list's energies can be several meV off.", "Spins are parallel out to 4.02 Å, and opposed in 2/3 of the Ti2–Ti2 pairs at 4.15 Å and in all of the Ti1–Ti1 pairs at 4.15 Å. The spins form alternating (001) layers, 4.2 Å apart.", "This is the lowest state found from 14 collinear starts. The list's distances and energies, per Ti, are from rougher runs with fewer k-points, on the structure to which parallel spins first relaxed. With the two compared states relaxed and with the full k-points, this state lies 23 meV per Ti below the state that parallel spins led to. The list leaves out further states, from −0.9 up."]}}